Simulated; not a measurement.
{"series": "W adatoms on Al(111), with a solute in a quarter of its top layer", "what_changes": "the solute", "about": "These values are gathered from the members' own records, and the series may have further members that aren't given here. A pair of members is compared in the methods that have both. The methods disagree on it if two put it in opposite orders, each by more than any stated margin, and it's otherwise too close to tell if one is within that margin. Signs are counted likewise. A percentage is null where the mean size is within the margin. Agreement between methods doesn't show that they're right.", "quantities": [{"quantity": "barrier for hopping, in the easiest direction, in eV", "methods_and_checks": [{"for": ["none"], "about": "Plane-wave PAW in the DFT code. Sites and paths were searched on a learned potential that was corrected to each member's first method, and were converged in every semilocal one, while any hybrid's values are single points. A barrier for hopping is the highest saddle on the lowest route that was found from the adatom's lowest site to a copy of it, less that site's energy. On flat faces, mostly of metals, r²SCAN+rVV10's barriers have a median error of 26% against 87 measurements, which misses our mark of 20%."}, {"for": ["Mg", "Ti", "Cr", "Mn", "Mo", "Ru", "In", "Ta", "W"], "about": "Plane-wave PAW in the DFT code. Sites and paths were searched on a learned potential that was corrected to each member's first method, and were converged in every semilocal one, while any hybrid's values are single points. A barrier for hopping is the highest saddle on the lowest route that was found from the adatom's lowest site to a copy of it, less that site's energy. On flat faces, mostly of metals, r²SCAN+rVV10's barriers have a median error of 26% against 87 measurements, which misses our mark of 20%. No strained, capped, alloyed or partly covered metal was among them."}], "members": [{"member": "none", "note": "Its own record lists a doubt.", "r²SCAN+rVV10": 0.21, "PBEsol": 0.198, "RPBE": 0.215}, {"member": "Mg", "note": "Its own record lists a doubt, and the adatom is only metastable on the surface.", "r²SCAN+rVV10": 0.562, "PBEsol": 0.555, "RPBE": 0.571}, {"member": "Ti", "note": "Its own record lists a doubt.", "r²SCAN+rVV10": 0.851, "PBEsol": 1.04, "RPBE": 0.989}, {"member": "Cr", "note": "Its own record lists a doubt, and the adatom is only metastable on the surface. A rearranged structure has an adsorption energy of -7.53 eV in PBEsol.", "PBEsol": 3.015, "r²SCAN+rVV10": 1.667, "RPBE": 2.186}, {"member": "Mn", "note": "Its own record lists a doubt, and the adatom is only metastable on the surface. A rearranged structure has an adsorption energy of -9.13 eV in PBEsol.", "PBEsol": 3.364, "RPBE": 2.525}, {"member": "Mo", "note": "Its own record lists a doubt.", "PBEsol": 2.195, "r²SCAN+rVV10": 2.042, "RPBE": 2.112}, {"member": "Ru", "note": "Its own record lists a doubt, and the adatom is only metastable on the surface. A rearranged structure has an adsorption energy of -7.28 eV in r²SCAN+rVV10.", "r²SCAN+rVV10": 2.624}, {"member": "In", "note": "Its own record lists a doubt, and the adatom is only metastable on the surface. A rearranged structure has an adsorption energy of -7.62 eV in r²SCAN+rVV10.", "RPBE": 0.763}, {"member": "Ta", "note": "Its own record lists a doubt, and the adatom is only metastable on the surface. A rearranged structure has an adsorption energy of -6.80 eV in r²SCAN+rVV10.", "r²SCAN+rVV10": 0.9, "PBEsol": 0.936, "RPBE": 0.943}, {"member": "W", "note": "Its own record lists a doubt.", "r²SCAN+rVV10": 2.115, "PBEsol": 2.226, "RPBE": 2.152}], "agreement": {"margin": 0.02, "all methods": {"on_each_member's_sign": {"agree": 8, "disagree": 0}, "on_each_pair's_order": {"agree": 25, "disagree": 3}}, "r²SCAN+rVV10 against RPBE": {"on_each_member's_sign": {"agree": 7, "disagree": 0}, "on_each_pair's_order": {"agree": 18, "disagree": 3}, "mean_difference": -0.117, "mean_absolute_difference_as_percent_of_the_mean_size": 9.0, "mean_absolute_difference_in_changes_between_members_as_percent_of_their_mean_size": 17.9}, "PBEsol against RPBE": {"on_each_member's_sign": {"agree": 8, "disagree": 0}, "on_each_pair's_order": {"agree": 28, "disagree": 0}, "mean_difference": 0.23, "mean_absolute_difference_as_percent_of_the_mean_size": 16.4, "mean_absolute_difference_in_changes_between_members_as_percent_of_their_mean_size": 36.2}}}, {"quantity": "barrier for exchange with a surface atom, in eV", "methods_and_checks": [{"for": ["none"], "about": "Plane-wave PAW in the DFT code. Sites and paths were searched on a learned potential that was corrected to each member's first method, and were converged in every semilocal one, while any hybrid's values are single points. In an exchange the adatom takes a surface atom's place, and that atom becomes the adatom. On flat faces, mostly of metals, r²SCAN+rVV10's barriers have a median error of 26% against 87 measurements, which misses our mark of 20%."}, {"for": ["Mg", "Ti", "Cr", "Mn", "Zr", "Mo", "Ru", "In", "Ta", "W"], "about": "Plane-wave PAW in the DFT code. Sites and paths were searched on a learned potential that was corrected to each member's first method, and were converged in every semilocal one, while any hybrid's values are single points. In an exchange the adatom takes a surface atom's place, and that atom becomes the adatom. On flat faces, mostly of metals, r²SCAN+rVV10's barriers have a median error of 26% against 87 measurements, which misses our mark of 20%. No strained, capped, alloyed or partly covered metal was among them."}], "members": [{"member": "none", "note": "Its own record lists a doubt.", "r²SCAN+rVV10": 0.225, "PBEsol": 0.114, "RPBE": 0.09}, {"member": "Mg", "note": "Its own record lists a doubt, and the adatom is only metastable on the surface.", "r²SCAN+rVV10": 0.269, "PBEsol": 0.211, "RPBE": 0.144}, {"member": "Ti", "note": "Its own record lists a doubt.", "r²SCAN+rVV10": 1.134, "RPBE": 1.101}, {"member": "Cr", "note": "Its own record lists a doubt, and the adatom is only metastable on the surface. A rearranged structure has an adsorption energy of -7.53 eV in PBEsol.", "PBEsol": 0.527, "r²SCAN+rVV10": 0.498, "RPBE": 0.565}, {"member": "Mn", "note": "Its own record lists a doubt, and the adatom is only metastable on the surface. A rearranged structure has an adsorption energy of -9.13 eV in PBEsol.", "PBEsol": 0.208, "r²SCAN+rVV10": 0.343, "RPBE": 0.306}, {"member": "Zr", "note": "Its own record lists a doubt, and the adatom is only metastable on the surface."}, {"member": "Mo", "note": "Its own record lists a doubt.", "PBEsol": 0.518, "r²SCAN+rVV10": 0.503, "RPBE": 0.558}, {"member": "Ru", "note": "Its own record lists a doubt, and the adatom is only metastable on the surface. A rearranged structure has an adsorption energy of -7.28 eV in r²SCAN+rVV10.", "r²SCAN+rVV10": 0.151, "PBEsol": 0.046, "RPBE": 0.097}, {"member": "In", "note": "Its own record lists a doubt, and the adatom is only metastable on the surface. A rearranged structure has an adsorption energy of -7.62 eV in r²SCAN+rVV10.", "r²SCAN+rVV10": 0.717, "PBEsol": 0.673, "RPBE": 0.693}, {"member": "Ta", "note": "Its own record lists a doubt, and the adatom is only metastable on the surface. A rearranged structure has an adsorption energy of -6.80 eV in r²SCAN+rVV10.", "r²SCAN+rVV10": 1.041, "PBEsol": 1.133, "RPBE": 1.067}, {"member": "W", "note": "Its own record lists a doubt.", "r²SCAN+rVV10": 0.454, "PBEsol": 0.466, "RPBE": 0.516}]}, {"quantity": "adsorption energy, in eV", "methods_and_checks": ["Plane-wave PAW in the DFT code. Sites and paths were searched on a learned potential that was corrected to each member's first method, and were converged in every semilocal one, while any hybrid's values are single points. An adsorption energy is from the clean slab and the free atom, and is negative where the atom binds. Against 26 measured adsorption energies of metal atoms, nearly all on metals, r²SCAN+rVV10's median error is 26% (0.53 eV; always guessing the measured median gives 15%), and it binds too strongly in 21. That misses our mark of 10%."], "members": [{"member": "none", "note": "Its own record lists a doubt.", "r²SCAN+rVV10": -3.652, "PBEsol": -4.684, "RPBE": -3.631}, {"member": "Mg", "note": "Its own record lists a doubt, and the adatom is only metastable on the surface.", "r²SCAN+rVV10": -4.025, "PBEsol": -4.976, "RPBE": -3.877}, {"member": "Si", "note": "Its own record lists a doubt, and the adatom is only metastable on the surface.", "r²SCAN+rVV10": -4.984, "PBEsol": -6.159, "RPBE": -5.066}, {"member": "Ti", "note": "Its own record lists a doubt.", "r²SCAN+rVV10": -3.811, "PBEsol": -4.88, "RPBE": -3.728}, {"member": "Cr", "note": "Its own record lists a doubt, and the adatom is only metastable on the surface. A rearranged structure has an adsorption energy of -7.53 eV in PBEsol.", "PBEsol": -6.734, "r²SCAN+rVV10": -4.772, "RPBE": -5.114}, {"member": "Mn", "note": "Its own record lists a doubt, and the adatom is only metastable on the surface. A rearranged structure has an adsorption energy of -9.13 eV in PBEsol.", "PBEsol": -7.15, "r²SCAN+rVV10": -5.126, "RPBE": -5.493}, {"member": "Co", "note": "Its own record lists a doubt, and the adatom is only metastable on the surface. A rearranged structure has an adsorption energy of -9.83 eV in PBEsol.", "PBEsol": -7.705, "RPBE": -6.297}, {"member": "Ni", "note": "Its own record lists a doubt, and the adatom is only metastable on the surface.", "PBEsol": -6.846}, {"member": "Cu", "note": "Its own record lists a doubt, and the adatom is only metastable on the surface. A rearranged structure has an adsorption energy of -7.39 eV in r²SCAN+rVV10.", "r²SCAN+rVV10": -3.423, "PBEsol": -4.035, "RPBE": -3.237}, {"member": "Zn", "note": "Its own record lists a doubt, and the adatom is only metastable on the surface. A rearranged structure has an adsorption energy of -7.36 eV in r²SCAN+rVV10.", "r²SCAN+rVV10": -3.959, "PBEsol": -5.105, "RPBE": -4.314}, {"member": "Ga", "note": "Its own record lists a doubt, and the adatom is only metastable on the surface. A rearranged structure has an adsorption energy of -7.41 eV in r²SCAN+rVV10.", "r²SCAN+rVV10": -3.837, "PBEsol": -5.021}, {"member": "Ge", "note": "Its own record lists a doubt, and the adatom is only metastable on the surface. A rearranged structure has an adsorption energy of -7.85 eV in r²SCAN+rVV10.", "r²SCAN+rVV10": -4.054, "PBEsol": -5.202, "RPBE": -3.922}, {"member": "Zr", "note": "Its own record lists a doubt, and the adatom is only metastable on the surface.", "r²SCAN+rVV10": -3.38, "PBEsol": -4.365, "RPBE": -3.268}, {"member": "Mo", "note": "Its own record lists a doubt.", "PBEsol": -6.174, "r²SCAN+rVV10": -4.82, "RPBE": -4.934}, {"member": "Ru", "note": "Its own record lists a doubt, and the adatom is only metastable on the surface. A rearranged structure has an adsorption energy of -7.28 eV in r²SCAN+rVV10.", "r²SCAN+rVV10": -5.406}, {"member": "Pd", "note": "Its own record lists a doubt, and the adatom is only metastable on the surface. A rearranged structure has an adsorption energy of -6.95 eV in r²SCAN+rVV10.", "r²SCAN+rVV10": -4.468, "PBEsol": -5.784, "RPBE": -4.382}, {"member": "Ag", "note": "Its own record lists a doubt, and the adatom is only metastable on the surface. A rearranged structure has an adsorption energy of -7.28 eV in r²SCAN+rVV10.", "r²SCAN+rVV10": -3.367, "PBEsol": -3.997, "RPBE": -3.164}, {"member": "In", "note": "Its own record lists a doubt, and the adatom is only metastable on the surface. A rearranged structure has an adsorption energy of -7.62 eV in r²SCAN+rVV10.", "r²SCAN+rVV10": -4.716, "PBEsol": -5.666, "RPBE": -4.508}, {"member": "Sn", "note": "Its own record lists a doubt, and the adatom is only metastable on the surface. A rearranged structure has an adsorption energy of -7.80 eV in r²SCAN+rVV10.", "r²SCAN+rVV10": -5.683, "PBEsol": -6.441, "RPBE": -5.307}, {"member": "Ta", "note": "Its own record lists a doubt, and the adatom is only metastable on the surface. A rearranged structure has an adsorption energy of -6.80 eV in r²SCAN+rVV10.", "r²SCAN+rVV10": -4.054, "PBEsol": -5.152, "RPBE": -4.047}, {"member": "W", "note": "Its own record lists a doubt.", "r²SCAN+rVV10": -5.144, "PBEsol": -6.411, "RPBE": -5.217}, {"member": "Pt", "note": "Its own record lists a doubt, and the adatom is only metastable on the surface.", "r²SCAN+rVV10": -3.448, "PBEsol": -4.285, "RPBE": -3.52}, {"member": "Au", "note": "Its own record lists a doubt, and the adatom is only metastable on the surface. A rearranged structure has an adsorption energy of -6.80 eV in r²SCAN+rVV10.", "r²SCAN+rVV10": -3.488}, {"member": "Pb", "note": "Its own record lists a doubt, and the adatom is only metastable on the surface. A rearranged structure has an adsorption energy of -7.78 eV in r²SCAN+rVV10.", "r²SCAN+rVV10": -4.772, "PBEsol": -5.652, "RPBE": -4.458}], "agreement": {"margin": 0.02, "all methods": {"on_each_member's_sign": {"agree": 21, "disagree": 0}, "on_each_pair's_order": {"agree": 190, "disagree": 15, "too_close_to_tell": 4}}, "PBEsol against r²SCAN+rVV10": {"on_each_member's_sign": {"agree": 20, "disagree": 0}, "on_each_pair's_order": {"agree": 173, "disagree": 11, "too_close_to_tell": 6}, "mean_difference": -1.12, "mean_absolute_difference_as_percent_of_the_mean_size": 26.2, "mean_absolute_difference_in_changes_between_members_as_percent_of_their_mean_size": 48.3}, "RPBE against r²SCAN+rVV10": {"on_each_member's_sign": {"agree": 19, "disagree": 0}, "on_each_pair's_order": {"agree": 159, "disagree": 8, "too_close_to_tell": 4}, "mean_difference": 0.0248, "mean_absolute_difference_as_percent_of_the_mean_size": 4.0, "mean_absolute_difference_in_changes_between_members_as_percent_of_their_mean_size": 29.9}}}]}